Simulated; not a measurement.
{"formula": "Li6VCl8", "space_group": "Fm-3m", "property": "infrared spectrum", "method": {"name": "r²SCAN+U (U = 1 eV on V), from the harmonic vibrations at Γ and the Born charges, with those charges from Berry phases, and with the electronic permittivity in HSE06", "program": "dft", "known_error": "In our tests of r²SCAN on 200 measured infrared and Raman lines of 41 crystals, half of the frequencies were within 1.6% and nine in ten within 7%, soft ones worst, but no intensity was compared with a measurement; none of those tests was on a magnet."}, "notes": ["By symmetry, the optical modes are A1g + Eg + 2T2g, seen in Raman spectra alone; 6T1u, seen in infrared spectra alone; and A2u + Eu + T1g + 3T2u, seen in neither.", "Only a few kinds of bond are examined in naming a mode's motion, so it may also stretch others.", "The magnetic order has less symmetry than the atoms, and the modes are averaged over its domains, so any splitting that it causes is left out.", "The lines are at their harmonic, transverse frequencies. Stability away from Γ wasn't calculated. Intensities are areas, averaged over directions and for a mole of the formula as it's written. A relative one has the largest as 100, and is null where symmetry forbids the line. Only the main shares of the kinetic energy are given.", "The remaining notes are on the crystal's structure and ground state.", "In our tests on five chlorides and bromides, the gap in r²SCAN with a U was up to 1.5 eV too narrow.", "r²SCAN+U can choose the wrong magnetic order, or give one to a crystal that really has none."], "caution": "Some of these results are doubtful; see the notes after them.", "structure": {"cell": {"a": 10.26}, "sites": [["Li", "24d", 0, 0.25, 0.25], ["V", "4a", 0, 0, 0], ["Cl", "8c", 0.25, 0.25, 0.25], ["Cl", "24e", 0.2429, 0, 0]], "relaxed_in": "r²SCAN+U (U = 1 eV on V)", "starting_structure": "a measured one from the Crystallography Open Database"}, "values": {"infrared_active_lines": 6, "strongest_line_cm-1": 187, "its_intensity_km_per_mol": 2592, "total_intensity_km_per_mol": 4480, "highest_polar_longitudinal_frequency_cm-1": 372, "lines": [{"frequency_cm-1": 111, "symmetry": "T1g", "relative_intensity": null, "raman_active": false, "kinetic_energy": "Cl 100%", "motion": "turns VCl₆ groups"}, {"frequency_cm-1": 113, "symmetry": "T2g", "relative_intensity": null, "raman_active": true, "kinetic_energy": "Cl 100%"}, {"frequency_cm-1": 120, "symmetry": "T1u", "relative_intensity": 2, "raman_active": false, "kinetic_energy": "Cl 67%, V 23%"}, {"frequency_cm-1": 130, "symmetry": "T2u", "relative_intensity": null, "raman_active": false, "kinetic_energy": "Cl 69%, Li 31%", "motion": "bends VCl₆ groups"}, {"frequency_cm-1": 182, "symmetry": "T2u", "relative_intensity": null, "raman_active": false, "kinetic_energy": "Li 76%, Cl 24%"}, {"frequency_cm-1": 187, "symmetry": "T1u", "relative_intensity": 100, "raman_active": false, "kinetic_energy": "Li 61%, Cl 37%"}, {"frequency_cm-1": 194, "symmetry": "T1u", "relative_intensity": 42, "raman_active": false, "kinetic_energy": "Cl 64%, Li 30%"}, {"frequency_cm-1": 195, "symmetry": "Eg", "relative_intensity": null, "raman_active": true, "kinetic_energy": "Cl 100%", "motion": "stretches V–Cl antisymmetrically"}, {"frequency_cm-1": 198, "symmetry": "Eu", "relative_intensity": null, "raman_active": false, "kinetic_energy": "Li 100%"}, {"frequency_cm-1": 207, "symmetry": "T2g", "relative_intensity": null, "raman_active": true, "kinetic_energy": "Cl 100%", "motion": "bends VCl₆ groups"}, {"frequency_cm-1": 212, "symmetry": "T2u", "relative_intensity": null, "raman_active": false, "kinetic_energy": "Li 93%"}, {"frequency_cm-1": 220, "symmetry": "T1u", "relative_intensity": 7, "raman_active": false, "kinetic_energy": "Li 88%"}, {"frequency_cm-1": 246, "symmetry": "A1g", "relative_intensity": null, "raman_active": true, "kinetic_energy": "Cl 100%", "motion": "stretches V–Cl symmetrically"}, {"frequency_cm-1": 257, "symmetry": "T1u", "relative_intensity": 22, "raman_active": false, "kinetic_energy": "V 39%, Cl 38%, Li 24%", "motion": "stretches V–Cl antisymmetrically"}, {"frequency_cm-1": 355, "symmetry": "T1u", "relative_intensity": 0, "raman_active": false, "kinetic_energy": "Li 75%, V 18%"}, {"frequency_cm-1": 398, "symmetry": "A2u", "relative_intensity": null, "raman_active": false, "kinetic_energy": "Li 100%"}]}, "ground_state": {"method": "r²SCAN+U", "program": "dft", "energy_above_hull_meV_per_atom": 0, "magnetic_order": "antiferromagnetic"}, "notes_on_the_results": {"notes": ["Those differ slightly, which adds to the error of any difference between the runs, and can by itself fail a check.", "The field's k-mesh was a little too coarse. So HSE06's response is corrected by half of the change that PBEsol+U shows from that mesh to a converged one, since HSE06's electronic permittivity changed by about that share in our tests. Uncorrected, the mean electronic permittivity is 2.86. In our tests HSE06's electronic permittivity was 5% below the measured one in MnO, and 7 to 25% below PBEsol+U's in four oxides.", "The Born charges, as means over directions and each element's atoms, are 1.18 for Li, 1.55 for V and −1.08 for Cl. A flat surface's strongest phonon polariton, at which the permittivity is −1, lies at 337 cm⁻¹.", "The remaining notes are on the crystal's structure and ground state.", "The spins lie 7.3 Å or more apart and hardly couple, so they would be paramagnetic at all but the lowest temperatures."]}, "run_times": {"this_property": ["r²SCAN+U finite-difference Γ-point phonons with their ground state (30 atoms, 36 k-points, spin-polarised): 1.9 min on 16 vCPUs (AMD EPYC).", "r²SCAN+U single point with Berry-phase polarisation, 15 runs (30 atoms, 48 k-points, spin-polarised): 8 to 46 s each on 16 vCPUs, summing to 5.9 min.", "HSE06 single point (30 atoms, 4 k-points, spin-polarised): 12 s on 16 vCPUs (AMD EPYC).", "HSE06 DFPT permittivity and Born charges with their ground state (30 atoms, 4 k-points, spin-polarised): 5.9 min on 32 vCPUs (Intel Xeon).", "PBEsol+U single point (30 atoms, 36 k-points, spin-polarised): 15 s on 4 vCPUs (AMD EPYC).", "PBEsol+U single point (30 atoms, 72 k-points, spin-polarised): 15 s on 16 vCPUs (Intel Xeon).", "PBEsol+U single point with band energies, 2 runs (30 atoms, 72 k-points, spin-polarised): 10 s (bands at 29 k-points) and 17 s (bands at 3 k-points) on 16 vCPUs.", "PBEsol+U DFPT permittivity and Born charges with their ground state (30 atoms, 4 k-points, spin-polarised): 24 s on 16 vCPUs (AMD EPYC).", "PBEsol+U DFPT permittivity and Born charges with their ground state (30 atoms, 36 k-points, further k-points of its own for the field's response, spin-polarised): 44 s on 16 vCPUs (Intel Xeon).", "Together these used 5.8 vCPU-hours."]}}